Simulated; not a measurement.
{"formula": "Cs2MnVS4", "space_group": "Fddd", "property": "a calculation that gave no result", "of": {"calculation": "a search for hops corrected by DFT", "settings": {"ion": "Cs", "by": "interstitial", "directions": 1}}, "method": {"name": "a search for hops corrected by DFT, for the crystal as relaxed in r²SCAN+rVV10", "program": "UPET 0.3.1, and the DFT code"}, "notes": ["The remaining notes are on the crystal's structure and ground state.", "Without a U, the gap in r²SCAN+rVV10 of a compound with moments on an open d shell can be several times too narrow.", "r²SCAN+rVV10 can choose the wrong magnetic order, or give one to a crystal that really has none."], "caution": "The crystal's structure or ground state is in some doubt; see the notes after the results.", "structure": {"origin_choice": 2, "cell": {"a": 5.639, "b": 13.944, "c": 24.38}, "sites": [["Cs", "16g", -0.375, 0.125, 0.3022], ["Mn", "8a", 0.125, 0.125, 0.125], ["V", "8b", 0.125, 0.125, 0.625], ["S", "32h", 0.1026, 0.2829, 0.9265]], "relaxed_in": "r²SCAN+rVV10", "starting_structure": "a calculated one from the Alexandria database"}, "ground_state": {"method": "r²SCAN+rVV10", "program": "dft", "energy_above_hull_meV_per_atom": 16, "magnetic_order": "ferrimagnetic", "kind_of_order_is_decided_in_this_method": false}, "notes_on_the_results": {"notes": ["No barrier is given for interstitial Cs, since one candidate hop's saddle wasn't reached or wasn't sought, and the learned potential's rough energy halfway along it, 0.06 eV in this supercell, leaves open that this hop gives a lower path, once 0.05 eV is allowed for that energy's error. The search ran in the learned potential PET-OMat, in a supercell of 64 atoms that repeats every 11.3 Å, with the crystal's lattice held. The interstitial is made by adding Cs⁺, against a uniform background charge. As the potential relaxes it, without DFT, the interstitial can rest in several forms. Form A is at (0.75, 0.62, 0.00), with 5 S at 3.11 to 3.64 Å, 1 Mn at 3.54 Å, 1 V at 3.83 Å and 3 Cs at 3.43 to 3.92 Å. Form B, which is as low, is at (0.52, 0.63, 0.00), with 5 S at 3.10 to 3.62 Å, 1 Mn at 3.50 Å, 1 V at 3.80 Å and 3 Cs at 3.45 to 3.91 Å. Form C, which is as low, is at (0.25, 0.37, 0.75), with 4 S at 3.11 to 3.21 Å, 1 more S at 3.66 Å, 1 Mn at 3.55 Å, 1 V at 3.84 Å and 3 Cs at 3.43 to 3.92 Å. Form D, which is as low, is at (0.01, 0.12, 0.25), with 5 S at 3.10 to 3.63 Å, 1 Mn at 3.51 Å, 1 V at 3.81 Å and 3 Cs at 3.44 to 3.91 Å. In r²SCAN+rVV10, with the potential's correction for the cell's size, form D is the lowest, and form B is 0.01 eV higher, form C is 0.03 eV higher and form A is 0.03 eV higher. Energies are counted from the interstitial's lowest form, and the potential's values, with the same correction for the cell's size, are in brackets. Those values, all of the potential's other figures below and the lengths of the hops come from structures that the potential relaxed and DFT didn't. The interstitial's hop calculated in r²SCAN+rVV10 is one from form B to form B, in which 2 atoms move together, by 3.70 and 2.59 Å, with its saddle at 0.10 eV (0.10). The potential's own energies, on structures that it relaxed and DFT didn't, give 0.10 eV. Taken as they stand, DFT's give a path along a at 0.10 eV, which includes +0.04 eV for the cell's size, from structures that the potential relaxed and DFT didn't. That figure is at best an upper limit, and doesn't count as a value. In the supercell the potential has 0.08 eV for the saddle that limits its own easiest path, and on the same structures, with no atom moved, a second potential, MACE-MPA-0, has −0.01 eV.", "The remaining notes are on the crystal's structure and ground state.", "The crystal's relaxation moved far from the starting structure.", "The magnetic order is undecided, since the lowest states are too close to rank with confidence."]}, "run_times": {"this_calculation": ["The learned potential PET-OMat, relaxations and nudged elastic bands for an interstitial's hops, then single points of the smaller cell in MACE-MPA-0 (65 atoms, at least 62 paths, minima and saddles relaxed again with 321 atoms): 98 min on 16 vCPUs (AMD EPYC).", "The learned potential PET-OMat, finite-difference Hessian to precondition DFT's steps, 5 runs (65 atoms): 26 to 27 s each on 4 vCPUs (Intel Xeon), summing to 2.2 min.", "r²SCAN+rVV10 single point, 10 runs (65 atoms, 4 k-points, spin-polarised, charged cell): 36 s to 1.8 min each on 16 vCPUs (Intel Xeon), summing to 11 min.", "Together these used 29 vCPU-hours."]}}